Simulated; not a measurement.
{"material": "Pm-3m PdCu₃(110) on P4/mbm Ta₃B₂(110)", "family": "joints between two conductors", "design": {"substrate": "Ta3B2", "film": "PdCu3", "fit": 1}, "method": "One abrupt interface between two stoichiometric slabs in vacuum, at 0 K, with the film strained to the substrate. Indices are on the axes of each space group's standard setting. Each crystal was relaxed beforehand in r²SCAN+rVV10 in VASP. The learned potential PET-MAD ranked its faces and endings, and with D3 chose the arrangement, and but for magnetic metals and some other magnets set the film's thinning and inner displacements and each slab's far face, which DFT holds as they are. r²SCAN+rVV10 in our DFT code (PAW, 480 eV, dipole correction) relaxed up to 6 Å on each side of the interface, and the same atoms of each slab alone, for up to three pairs of endings. The values are those of the pair with the highest work of separation less the cost of its two cuts, which is the potential's less what the bare slabs gain in DFT.", "check_against_measurements": {"summary": "The works were compared with published values for 30 pairs. The 6 pairs of solid elements, whose values rest on estimated surface energies, were 0.27 J/m² off (root mean square), but the 24 of a metal on a carbide, nitride or boride, mostly measured as liquid drops and then raised by 28% (the median by which the solid metals' calculated surface energies exceed their liquids' measured surface tensions), were 1.3 J/m² too high on average, and their differences hardly beat predicting none (1.15 against 1.26 J/m²). The work functions of 41 faces, nearly all of elements, were 0.31 eV off, and 0.11 eV too low on average. Works between other compounds, and the distance, are unchecked. About a fifth of the library was added after this comparison: most of its magnets, ordered alloys and semimetals, every crystal of over 24 atoms, and those with Pr, Nd or a noble gas.", "properties": {"work of separation": {"bar": "missed, with an error in a change of 1.18 J/m², against a bar of 0.45 and 1.44 for predicting no change", "least_change_taken_as_resolved": "1.45 J/m²"}, "contact potential": {"bar": "missed, with an error in a change of 0.41 eV, against a bar of 0.30 and 0.82 for predicting no change", "least_change_taken_as_resolved": "0.45 eV"}}}, "warnings": ["Nothing tests how far the two crystals would react in time, or whether this interface could be grown. Other faces, endings or oxygen contents can give very different values."], "caution": "Some of these results are doubtful; see the notes after them.", "substrate": {"formula": "Ta3B2", "space_group": "P4/mbm", "lattice_lengths_A": [6.169, 6.169, 3.28], "face": "(110)", "cells_in_the_ending": 1, "outer_planes_before_relaxing": "Ta, Ta at 0.6 Å, B at 1.2 Å, Ta₂B₂ at 2.2 Å (the cut goes through a plane of Ta₂, and leaves it partly filled, with Ta)", "on_the_relaxed_bare_face": "each element's outermost atom lies at a depth of 0.0 Å for Ta and 1.4 Å for B", "bare_work_function_eV": 3.86}, "film": {"formula": "PdCu3", "space_group": "Pm-3m", "lattice_lengths_A": [3.665, 3.665, 3.665], "face": "(110)", "cells_in_the_ending": 1, "outer_planes_before_relaxing": "PdCu, Cu₂ at 1.3 Å, PdCu at 2.6 Å", "on_the_relaxed_bare_face": "each element's outermost atom lies at a depth of 0.0 Å for Pd and 0.1 Å for Cu", "note": "The lattice lengths are the unstrained crystal's, and the bare levels the strained film's.", "bare_work_function_eV": 4.4}, "fit": "3 cells of PdCu₃(110) on 2 of Ta₃B₂(110), with [1-11] along [001], in 57.2 Å² and 120 atoms; the film is strained by +3.3% and −2.8% in the plane and +0.6% along its normal", "values": {"work_of_separation_J_per_m2": 4.85, "shortest_distance_across_A": 2.14, "contact_potential_eV": 0.54}, "standard_errors": {"work_of_separation_J_per_m2": 0.06, "contact_potential_eV": 0.11}, "definitions": {"work_of_separation_J_per_m2": "The energy to part the interface into two relaxed slabs, with the film still strained.", "shortest_distance_across_A": "The shortest distance between an atom of the substrate and one of the film.", "contact_potential_eV": "The film's work function less the substrate's, on the bare faces that join.", "standard_errors": "Rough allowances for tied endings, a field in a slab, charge in r²SCAN's bands or a semimetal's gap on the k-mesh. They aren't statistical, and leave out the method's own error."}, "search": ["the learned potential PET-MAD, with D3's dispersion, relaxed 48 placings of 6 pairs of endings, and has a work of separation of 5.16 J/m² for this one", "Ta₃B₂ ends, before relaxing and in one cell of its face, in Ta, Ta at 0.6 Å, B at 1.2 Å, Ta₂B₂ at 2.2 Å (the cut goes through a plane of Ta₂, and leaves it partly filled, with Ta)", "PdCu₃ ends, before relaxing and in one cell of its face, in PdCu, Cu₂ at 1.3 Å, PdCu at 2.6 Å"], "other_endings": ["in the same DFT with PdCu₃ ending in Cu₂, PdCu at 1.3 Å, Cu₂ at 2.6 Å, which ranks 0.12 J/m² behind: contact potential +0.76 eV and work of separation 4.73 J/m², with a bare work function of 4.62 eV for PdCu₃ and Cu–B nearest across (its joined cell's furthest atom, of Cu, moved 3.04 Å; less sure, for a rearranged joined cell)", "in the same DFT with Ta₃B₂ ending in Ta, Ta₂ at 0.6 Å, Ta at 1.3 Å, B at 1.9 Å, which ranks 0.47 J/m² behind: contact potential −0.54 eV and work of separation 4.25 J/m², with a bare work function of 4.93 eV for Ta₃B₂ and Cu–Ta nearest across (its joined cell's furthest atom, of Cu, moved 0.49 Å)", "another pair of endings ties with the first, in this ranking or in the potential's alone, so its values could have come first"], "bonding": "shortest distance across 2.14 Å (Cu–B, the film's atom first); contacts within 1.17 times their covalent radii and 0.7 Å of both atoms' shortest: Cu–B 7.0 per nm² at 2.14–2.47 Å, Pd–B 7.0 per nm² at 2.35–2.51 Å, Cu–Ta 31.4 per nm² at 2.54–2.99 Å, Pd–Ta 17.5 per nm² at 2.63–3.01 Å", "structure": {"cell_A": [[6.56, 0.0, 0.0], [0.0, 8.724, 0.0], [0.0, 0.0, 38.4]], "symbols": "Ta Ta B Ta Ta B B B Ta Ta Ta Ta B Ta Ta B B B Ta Ta Ta Ta B Ta Ta B B B Ta Ta Ta Ta B Ta Ta B B B Ta Ta Ta Ta B Ta Ta B B B Ta Ta Ta Ta B Ta Ta B B B Ta Ta Cu Cu Pd Cu Cu Cu Pd Cu Cu Cu Pd Cu Cu Cu Pd Cu Cu Cu Pd Cu Cu Cu Pd Cu Cu Cu Pd Cu Cu Cu Pd Cu Cu Cu Pd Cu Cu Cu Pd Cu Cu Cu Pd Cu Cu Cu Pd Cu Cu Cu Pd Cu Cu Cu Pd Cu Cu Cu Pd Cu", "substrate_atoms": 60, "positions_from_the_learned_potential_A": [[6.56, 4.31, 6.54], [1.64, 6.47, 7.22], [0.0, 2.28, 7.87], [1.64, 3.76, 8.66], [1.64, 0.72, 8.54], [6.56, 5.58, 8.62], [6.56, 7.49, 8.63], [6.56, 2.16, 9.63], [1.64, 6.54, 10.17], [0.0, 0.0, 10.75], [6.56, 4.37, 10.82], [1.64, 2.17, 11.44], [0.0, 6.54, 12.03], [1.64, 8.09, 12.98], [1.64, 5.0, 12.98], [0.0, 1.23, 12.98], [0.0, 3.13, 12.98], [0.0, 6.55, 13.91], [1.64, 2.18, 14.52], [0.0, 4.37, 15.16], [0.0, 0.01, 15.15], [1.64, 6.54, 15.77], [6.56, 2.18, 16.37], [1.64, 3.75, 17.35], [1.63, 0.64, 17.32], [0.02, 5.61, 17.34], [0.01, 7.51, 17.27], [6.55, 2.22, 18.2], [1.65, 6.61, 18.78], [0.04, 4.39, 19.58], [3.28, 4.31, 6.54], [4.92, 6.47, 7.22], [3.28, 2.28, 7.87], [4.92, 3.76, 8.66], [4.92, 0.72, 8.54], [3.28, 5.58, 8.62], [3.28, 7.49, 8.63], [3.28, 2.16, 9.63], [4.92, 6.54, 10.17], [3.28, 0.0, 10.75], [3.28, 4.37, 10.82], [4.92, 2.17, 11.44], [3.28, 6.54, 12.03], [4.92, 8.09, 12.98], [4.92, 5.0, 12.98], [3.28, 1.23, 12.98], [3.28, 3.13, 12.98], [3.28, 6.55, 13.91], [4.92, 2.18, 14.53], [3.28, 4.36, 15.16], [3.28, 0.0, 15.16], [4.92, 6.55, 15.76], [3.28, 2.17, 16.39], [4.92, 3.75, 17.34], [4.93, 0.67, 17.31], [3.27, 5.61, 17.35], [3.28, 7.49, 17.25], [3.28, 2.22, 18.22], [4.93, 6.56, 18.72], [3.25, 4.3, 19.61], [4.85, 4.38, 31.86], [2.75, 5.72, 31.85], [0.52, 5.05, 30.75], [2.71, 3.6, 30.71], [2.71, 5.79, 29.38], [4.9, 4.32, 29.39], [2.71, 3.6, 28.11], [0.52, 5.05, 28.12], [4.9, 4.32, 26.83], [2.71, 5.78, 26.83], [0.52, 5.05, 25.53], [2.71, 3.6, 25.53], [2.62, 5.77, 24.16], [4.76, 4.32, 24.3], [2.74, 3.58, 22.89], [0.23, 4.9, 23.11], [4.88, 4.43, 21.63], [3.7, 6.79, 20.92], [1.75, 5.5, 21.4], [1.57, 2.07, 19.61], [0.47, 7.28, 31.86], [4.94, 8.63, 31.85], [2.71, 7.96, 30.75], [4.89, 6.5, 30.71], [4.89, 8.69, 29.38], [0.52, 7.22, 29.39], [4.9, 6.5, 28.11], [2.71, 7.96, 28.12], [0.52, 7.23, 26.83], [4.9, 8.68, 26.83], [2.71, 7.96, 25.53], [4.9, 6.5, 25.53], [4.95, 0.03, 24.21], [0.55, 7.24, 24.18], [4.86, 6.55, 23.08], [2.79, 8.0, 22.98], [1.53, 8.17, 20.97], [5.01, 0.09, 21.54], [3.37, 0.07, 19.35], [6.19, 6.72, 20.98], [2.66, 1.47, 31.86], [0.56, 2.81, 31.85], [4.89, 2.14, 30.75], [0.52, 0.69, 30.71], [0.52, 2.88, 29.38], [2.71, 1.41, 29.39], [0.52, 0.69, 28.11], [4.9, 2.14, 28.12], [2.71, 1.41, 26.83], [0.52, 2.87, 26.83], [4.9, 2.14, 25.53], [0.52, 0.69, 25.53], [0.57, 2.81, 24.28], [2.74, 1.43, 24.22], [0.56, 0.69, 22.89], [4.99, 2.23, 22.85], [2.89, 1.45, 21.58], [0.57, 2.92, 21.68], [5.02, 2.24, 19.96], [6.44, 0.07, 19.37]], "relaxed_positions_A": [[6.56, 4.31, 6.54], [1.64, 6.47, 7.22], [0.0, 2.28, 7.87], [1.64, 3.76, 8.66], [1.64, 0.72, 8.54], [6.56, 5.58, 8.62], [6.56, 7.49, 8.63], [6.56, 2.16, 9.63], [1.64, 6.54, 10.17], [0.0, 0.0, 10.75], [6.56, 4.37, 10.82], [1.64, 2.17, 11.44], [0.0, 6.54, 12.03], [1.64, 8.09, 12.98], [1.64, 5.0, 12.98], [0.0, 1.23, 12.98], [0.0, 3.13, 12.98], [0.0, 6.55, 13.91], [1.64, 2.18, 14.52], [0.0, 4.36, 15.16], [-0.0, -0.0, 15.16], [1.64, 6.53, 15.77], [6.56, 2.19, 16.38], [1.64, 3.75, 17.38], [1.63, 0.64, 17.33], [0.02, 5.59, 17.36], [0.01, 7.49, 17.29], [6.55, 2.2, 18.21], [1.65, 6.6, 18.79], [0.02, 4.41, 19.61], [3.28, 4.31, 6.54], [4.92, 6.47, 7.22], [3.28, 2.28, 7.87], [4.92, 3.76, 8.66], [4.92, 0.72, 8.54], [3.28, 5.58, 8.62], [3.28, 7.49, 8.63], [3.28, 2.16, 9.63], [4.92, 6.54, 10.17], [3.28, 0.0, 10.75], [3.28, 4.37, 10.82], [4.92, 2.17, 11.44], [3.28, 6.54, 12.03], [4.92, 8.09, 12.98], [4.92, 5.0, 12.98], [3.28, 1.23, 12.98], [3.28, 3.13, 12.98], [3.28, 6.55, 13.92], [4.92, 2.18, 14.52], [3.28, 4.35, 15.17], [3.28, 0.0, 15.16], [4.92, 6.53, 15.76], [3.28, 2.17, 16.4], [4.92, 3.75, 17.36], [4.93, 0.66, 17.31], [3.27, 5.58, 17.37], [3.27, 7.47, 17.29], [3.29, 2.22, 18.24], [4.93, 6.54, 18.73], [3.26, 4.36, 19.64], [4.85, 4.37, 31.91], [2.76, 5.72, 31.91], [0.53, 5.05, 30.81], [2.72, 3.59, 30.77], [2.71, 5.78, 29.44], [4.91, 4.31, 29.44], [2.72, 3.59, 28.16], [0.53, 5.05, 28.18], [4.9, 4.32, 26.89], [2.72, 5.77, 26.89], [0.53, 5.05, 25.59], [2.72, 3.59, 25.59], [2.64, 5.78, 24.23], [4.77, 4.32, 24.35], [2.72, 3.59, 22.93], [0.25, 4.88, 23.16], [4.9, 4.42, 21.69], [3.71, 6.8, 20.95], [1.73, 5.53, 21.43], [1.58, 2.09, 19.64], [0.48, 7.28, 31.91], [4.95, 8.63, 31.91], [2.72, 7.95, 30.81], [4.9, 6.5, 30.77], [4.9, 8.69, 29.44], [0.53, 7.22, 29.44], [4.91, 6.5, 28.16], [2.72, 7.95, 28.18], [0.53, 7.23, 26.89], [4.9, 8.68, 26.89], [2.72, 7.95, 25.59], [4.9, 6.5, 25.59], [4.96, 0.02, 24.27], [0.55, 7.22, 24.25], [4.89, 6.55, 23.1], [2.82, 8.02, 23.02], [1.53, 8.18, 21.0], [5.0, 0.11, 21.59], [3.38, 0.09, 19.41], [6.18, 6.75, 20.97], [2.67, 1.47, 31.91], [0.57, 2.81, 31.91], [4.9, 2.14, 30.81], [0.53, 0.68, 30.77], [0.53, 2.87, 29.44], [2.72, 1.4, 29.44], [0.53, 0.68, 28.16], [4.9, 2.14, 28.18], [2.72, 1.41, 26.89], [0.53, 2.87, 26.89], [4.9, 2.14, 25.59], [0.53, 0.68, 25.59], [0.56, 2.8, 24.34], [2.75, 1.43, 24.28], [0.57, 0.67, 22.95], [4.96, 2.22, 22.92], [2.88, 1.46, 21.63], [0.52, 2.89, 21.72], [5.0, 2.28, 19.98], [6.44, 0.07, 19.39]], "largest_force_eV_per_A": 0.022}, "notes_on_the_results": {"warnings": ["The joined cell has rearranged, moving an atom of Cu in PdCu₃ by 2.0 Å, and another search could end elsewhere."]}, "run_times": ["structure search with the learned potential PET-MAD and D3 (120 atoms): 278 s on 16 vCPUs (AMD EPYC).", "r²SCAN+rVV10 relaxation of a slab in our DFT code, 7 runs (60 to 120 atoms): 66 to 425 s each on 16 vCPUs (AMD EPYC).", "r²SCAN+rVV10 single point of a slab in our DFT code, 7 runs (60 to 120 atoms): 32 to 432 s each on 16 vCPUs (AMD EPYC)."]}